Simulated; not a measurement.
{"formula": "Ti4VIr5", "space_group": "Pmmm", "property": "relaxed structure and formation energy", "method": {"name": "r²SCAN", "program": "dft", "known_error": "On magnetic metals in our tests, it missed measured formation enthalpies by 0.08 eV per atom and volumes by 2% on average. Its competing phases and elements may have used any of our builds. Put on one zero, their energies agreed within 0.13 meV per atom in nine of ten, but about one magnetic run in fifty ended in another state."}, "notes": ["A learned potential took the relaxation's first steps, and DFT finished it. No distortion of lower symmetry was looked for, except any that an order of spins or orbitals brings, so the crystal may be unstable against one.", "The values with spin–orbit coupling rest on a further run, with no atom moved and the spins started along c. All the others leave it out.", "The hull is built from a list of measured and predicted phases of these elements, in the same method. Most of those were relaxed by a learned potential and then loosely by DFT, which in a few left the potential's cell as it was.", "In our tests the cohesive energies of 22 transition metals missed by 0.4 eV per atom on average, and a compound carries its elements' errors in proportion.", "The states at the Fermi level are averaged over about 0.1 eV.", "A label such as Ti1 counts that element's sites, in the structure's order.", "The formation energy is relative to ω-Ti (lower in r²SCAN than its usual form), bcc V and fcc Ir.", "Our list of phases has no other structure of this formula, so none was compared.", "r²SCAN can give a metal moments that are too large, or that the real one lacks, and can choose the wrong order."], "caution": "Some of these results are doubtful; see the notes after them.", "structure": {"cell": {"a": 2.901, "b": 5.902, "c": 17.072}, "sites": [["Ti", "4u", 0, 0.2284, 0.1975], ["Ti", "4u", 0, 0.2603, 0.3985], ["V", "2m", 0, 0.2849, 0], ["Ir", "1d", 0.5, 0, 0.5], ["Ir", "1h", 0.5, 0.5, 0.5], ["Ir", "2s", 0.5, 0, 0.0846], ["Ir", "2s", 0.5, 0, 0.3083], ["Ir", "2t", 0.5, 0.5, 0.1084], ["Ir", "2t", 0.5, 0.5, 0.2902]], "relaxed_in": "r²SCAN", "before_relaxation": {"source": "a calculated one from the Alexandria database", "space_group": "P4/mmm", "cell": {"a": 2.898, "c": 17.724}, "sites": [["Ti", "2g", 0, 0, 0.1993], ["Ti", "2g", 0, 0, 0.3999], ["V", "1a", 0, 0, 0], ["Ir", "1d", 0.5, 0.5, 0.5], ["Ir", "2h", 0.5, 0.5, 0.0962], ["Ir", "2h", 0.5, 0.5, 0.3002]]}}, "values": {"formation_energy_eV_per_atom": -0.861, "energy_above_hull_meV_per_atom": 46, "cohesive_energy_eV_per_atom": 6.76, "band_gap_eV": 0.0, "states_at_fermi_level_per_eV_per_atom": 0.56, "unenhanced_sommerfeld_coefficient_mJ_per_K2_per_mol_of_atoms": 1.31, "density_g_per_cm3": 13.68, "volume_Å3_per_atom": 14.61, "magnetic_order": "ferromagnetic", "kind_of_order_is_decided_in_this_method": false, "net_moment_μB_per_formula_unit": 0.37, "formation_energy_with_spin_orbit_eV_per_atom": -0.856, "band_gap_with_spin_orbit_eV": 0.0, "states_at_fermi_level_with_spin_orbit_per_eV_per_atom": 0.57, "dimensions_of_bonding": 3, "is_polar": false, "nearest_neighbours_Å": {"V–V": 2.54, "Ti–Ir": 2.61, "V–Ir": 2.65}, "neighbours": {"Ti1": "8 Ir at 2.64 to 2.76 Å, 5 Ti at 2.70 to 3.44 Å and 1 V at 3.39 Å", "Ti2": "8 Ir at 2.61 to 2.74 Å and 6 Ti at 2.83 to 3.47 Å", "V": "3 V (1 at 2.54 and 2 at 2.90 Å), 8 Ir (4 at 2.65 and 4 at 2.67 Å) and 2 Ti at 3.39 Å [1 more V at 3.36 Å]", "Ir1": "8 Ti at 2.73 Å and 4 Ir (2 at 2.90 and 2 at 2.95 Å)", "Ir2 and Ir4": "8 Ti at 2.61 to 2.74 Å and 4 Ir at 2.90 to 2.97 Å", "Ir3": "4 V at 2.65 Å, 4 Ti at 2.76 Å and 5 Ir (1 at 2.89, 2 at 2.90 and 2 at 2.98 Å)", "Ir5": "4 Ti at 2.64 Å, 4 V at 2.67 Å and 5 Ir (2 at 2.90, 2 at 2.98 and 1 at 3.10 Å)", "Ir6": "8 Ti (4 at 2.68 and 4 at 2.74 Å) and 5 Ir (2 at 2.90, 2 at 2.97 and 1 at 3.10 Å)"}, "lowest_mixture_of_other_formulas": [{"formula": "Ti5VIr6", "space_group": "Immm", "share_of_atoms": 0.96, "formation_energy_eV_per_atom": -0.92, "structure_is_from": "Alexandria"}, {"formula": "VIr", "space_group": "Cmmm", "share_of_atoms": 0.04, "formation_energy_eV_per_atom": -0.605, "structure_is_from": "the Materials Project"}], "energy_above_that_mixture_meV_per_atom": 46}, "notes_on_the_results": {"notes": ["The crystal's relaxation began in space group P4/mmm with 10 atoms in the primitive cell, and didn't keep that symmetry.", "The magnetic order is undecided, since the lowest states are too close to rank with confidence."]}, "run_times": {"relaxation_and_ground_state": ["The learned potential PET-OMat, first guess at the structure, which DFT may not use (10 atoms): 13 s on 4 vCPUs (AMD EPYC).", "r²SCAN single point, 7 runs (10 atoms): from 13 s (242 k-points, light settings) to 64 s (576 k-points, spin-polarised) on 4 vCPUs (Intel Xeon), summing to 3.8 min.", "r²SCAN single point, 13 runs (spin-polarised): from 25 s (40 atoms, 64 k-points, light settings) to 3.2 min (40 atoms, 144 k-points) on 16 vCPUs, summing to 14 min.", "r²SCAN relaxation, 8 runs (spin-polarised): from 32 s (10 atoms, 324 k-points, 5 steps) to 15 min (40 atoms, 84 k-points, 10 steps) on 16 vCPUs, summing to 31 min.", "r²SCAN single point (20 atoms, 144 k-points, spin-polarised, light settings): 20 s on 16 vCPUs (AMD EPYC).", "r²SCAN single point (20 atoms, 121 k-points, spin-polarised, light settings): 1.8 min on 4 vCPUs (Intel Xeon).", "r²SCAN single point with band energies (20 atoms, 288 k-points, bands at 174 k-points, spin-polarised): 2.6 min on 16 vCPUs (Intel Xeon).", "r²SCAN single point with density of states (20 atoms, 72 k-points, 576-point k-mesh for the density of states, spin-polarised): 72 s on 16 vCPUs (Intel Xeon).", "r²SCAN+SOC single point with density of states (20 atoms, 72 k-points, 576-point k-mesh for the density of states): 2.5 min on 16 vCPUs (AMD EPYC).", "Together these used 14 vCPU-hours."]}}